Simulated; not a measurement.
{"material": "amorphous Zr₀.₉Ta₀.₁O₂.₀₅ on 4H-SiC", "family": "amorphous insulators on GaN and silicon carbide", "design": {"channel": "4H-SiC", "host": "Zr", "guest": "Ta", "share": 0.1, "nitrogen": 0}, "what": "one periodic stack of amorphous Zr₀.₉Ta₀.₁O₂.₀₅ and 4H-SiC(0001), with two interfaces", "formula": "Ta4Zr31C120H24O84Si120", "method": "Quenched from the melt with the learned potential PET-MAD, and partly relaxed in r²SCAN with the channel's inner planes held. The barriers use this stack's line-up, HSE06 edges for the channel, and dielectric-dependent PBE0 edges for the vibrating glass. The channel is two mirrored halves, whose backs are capped with hydrogen and face each other across a gap.", "check_against_measurements": {"summary": "Barriers for holes were compared with 18 photoemission values from three groups, mostly of simple oxides on GaN. A change of insulator within one group's values was 0.63 eV off, against 1.03 eV for predicting no change, but among the metal oxides alone it was hardly better than predicting no change. Barriers for electrons failed the same check (1.6 eV off, no better than no change), and oxynitrides, the interface's own dipole and the other properties are unchecked.", "properties": {"barrier for holes": {"bar": "missed, with an error in a change of 0.63 eV, where 0.5 was allowed and predicting no change gives 1.03", "least_change_taken_as_resolved": "0.65 eV"}}, "failed": {"barrier for electrons": "an error in a change of 1.63 eV, against a bar of 0.50 and 1.60 for predicting no change"}}, "known_limit": "Against 12 measured cases on GaN and SiC, ten of this method's conduction edges were within about 0.8 eV, as often high as low. MgO's was about 3 eV too low, and that of an oxide of Al and Ti 1.5 eV too high. So a change in the barrier for electrons between insulators was no better than predicting none.", "caveats": ["By our own rule, a cell is partly crystallised if its cations' strongest Bragg peak is over half a perfect crystal's. Glassy ones have 0.15 to 0.4 of it, and some lie between.", "The hybrid's gaps of these glasses can miss those of real films by about 2 eV either way. Silica's is 9.9 eV against a measured 8.9 (Afanas'ev and Stesmans, 2000), and MgO's barriers on GaN are 2.3 eV for holes and 0.1 for electrons, against a measured 1.2 and 2.8 (Supardan and colleagues, 2019)."], "quench_ps": 13.8, "partly_crystallised": false, "strongest_bragg_peak_of_the_cations": 0.371, "barriers_ev": {"electrons": 0.226, "holes": 2.08}, "r2scan_gap_at_one_k_point_ev": 2.494, "largest_force_left_ev_angstrom": 0.096, "structure_from_learned_potential": {"lattice_angstrom": [[9.228, 5.328, 0.0], [-9.228, 5.328, 0.0], [0.0, 0.0, 46.393]], "sites_fractional": [["Si", 0.0007, 0.5037, 0.5907], ["Si", 0.1659, 0.8356, 0.5911], ["Si", 0.0006, 0.004, 0.5915], ["Si", 0.1685, 0.3393, 0.5908], ["Si", 0.3368, 0.6703, 0.5913], ["Si", 0.3295, 0.1661, 0.5922], ["Si", 0.5009, 0.5031, 0.5904], ["Si", 0.6664, 0.8382, 0.5912], ["Si", 0.4998, 0.0021, 0.5902], ["Si", 0.6669, 0.3361, 0.5912], ["Si", 0.8346, 0.668, 0.591], ["Si", 0.8322, 0.1694, 0.5906], ["C", 0.1689, 0.6698, 0.5778], ["C", 0.3321, 0.0013, 0.5777], ["C", 0.1666, 0.1704, 0.5775], ["C", 0.3358, 0.5045, 0.5769], ["C", 0.5003, 0.8359, 0.5768], ["C", 0.4988, 0.3339, 0.5782], ["C", 0.6687, 0.6706, 0.578], ["C", 0.8335, 0.0025, 0.5777], ["C", 0.6655, 0.1696, 0.5771], ["C", 0.833, 0.5015, 0.5771], ["C", 0.9996, 0.8353, 0.5776], ["C", 0.0002, 0.3366, 0.5776], ["Si", 0.1673, 0.6673, 0.5368], ["Si", 0.3328, 0.0001, 0.5368], ["Si", 0.1667, 0.1673, 0.5369], ["Si", 0.3338, 0.5009, 0.5365], ["Si", 0.4999, 0.8335, 0.5364], ["Si", 0.4994, 0.333, 0.537], ["Si", 0.6672, 0.6676, 0.5368], ["Si", 0.8333, 0.0003, 0.5368], ["Si", 0.6663, 0.1673, 0.5365], ["Si", 0.8331, 0.5, 0.5365], ["Si", 0.9999, 0.8336, 0.5367], ["Si", 0.0, 0.3339, 0.5367], ["C", 0.1667, 0.5, 0.523], ["C", 0.3333, 0.8333, 0.523], ["C", 0.1667, 1.0, 0.523], ["C", 0.3333, 0.3333, 0.523], ["C", 0.5, 0.6667, 0.523], ["C", 0.5, 0.1667, 0.523], ["C", 0.6667, 0.5, 0.523], ["C", 0.8333, 0.8333, 0.523], ["C", 0.6667, 1.0, 0.523], ["C", 0.8333, 0.3333, 0.523], ["C", 0.0, 0.6667, 0.523], ["C", 0.0, 0.1667, 0.523], ["Si", 0.1667, 0.5, 0.4822], ["Si", 0.3333, 0.8333, 0.4822], ["Si", 0.1667, 1.0, 0.4822], ["Si", 0.3333, 0.3333, 0.4822], ["Si", 0.5, 0.6667, 0.4822], ["Si", 0.5, 0.1667, 0.4822], ["Si", 0.6667, 0.5, 0.4822], ["Si", 0.8333, 0.8333, 0.4822], ["Si", 0.6667, 1.0, 0.4822], ["Si", 0.8333, 0.3333, 0.4822], ["Si", 0.0, 0.6667, 0.4822], ["Si", 0.0, 0.1667, 0.4822], ["C", 0.1667, 0.6667, 0.4686], ["C", 0.3333, 0.0, 0.4686], ["C", 0.1667, 0.1667, 0.4686], ["C", 0.3333, 0.5, 0.4686], ["C", 0.5, 0.8333, 0.4686], ["C", 0.5, 0.3333, 0.4686], ["C", 0.6667, 0.6667, 0.4686], ["C", 0.8333, 0.0, 0.4686], ["C", 0.6667, 0.1667, 0.4686], ["C", 0.8333, 0.5, 0.4686], ["C", 0.0, 0.8333, 0.4686], ["C", 0.0, 0.3333, 0.4686], ["Si", 0.1667, 0.6667, 0.4279], ["Si", 0.3333, 0.0, 0.4279], ["Si", 0.1667, 0.1667, 0.4279], ["Si", 0.3333, 0.5, 0.4279], ["Si", 0.5, 0.8333, 0.4279], ["Si", 0.5, 0.3333, 0.4279], ["Si", 0.6667, 0.6667, 0.4279], ["Si", 0.8333, 0.0, 0.4279], ["Si", 0.6667, 0.1667, 0.4279], ["Si", 0.8333, 0.5, 0.4279], ["Si", 0.0, 0.8333, 0.4279], ["Si", 0.0, 0.3333, 0.4279], ["C", 1.0, 0.5, 0.4144], ["C", 0.1667, 0.8333, 0.4144], ["C", 0.0, 0.0, 0.4144], ["C", 0.1667, 0.3333, 0.4144], ["C", 0.3333, 0.6667, 0.4144], ["C", 0.3333, 0.1667, 0.4144], ["C", 0.5, 0.5, 0.4144], ["C", 0.6667, 0.8333, 0.4144], ["C", 0.5, 1.0, 0.4144], ["C", 0.6667, 0.3333, 0.4144], ["C", 0.8333, 0.6667, 0.4144], ["C", 0.8333, 0.1667, 0.4144], ["Si", 1.0, 0.5, 0.3736], ["Si", 0.1667, 0.8333, 0.3736], ["Si", 0.0, 0.0, 0.3736], ["Si", 0.1667, 0.3333, 0.3736], ["Si", 0.3333, 0.6667, 0.3736], ["Si", 0.3333, 0.1667, 0.3736], ["Si", 0.5, 0.5, 0.3736], ["Si", 0.6667, 0.8333, 0.3736], ["Si", 0.5, 1.0, 0.3736], ["Si", 0.6667, 0.3333, 0.3736], ["Si", 0.8333, 0.6667, 0.3736], ["Si", 0.8333, 0.1667, 0.3736], ["C", 0.1667, 0.6667, 0.36], ["C", 0.3333, 0.0, 0.36], ["C", 0.1667, 0.1667, 0.36], ["C", 0.3333, 0.5, 0.36], ["C", 0.5, 0.8333, 0.36], ["C", 0.5, 0.3333, 0.36], ["C", 0.6667, 0.6667, 0.36], ["C", 0.8333, 0.0, 0.36], ["C", 0.6667, 0.1667, 0.36], ["C", 0.8333, 0.5, 0.36], ["C", 0.0, 0.8333, 0.36], ["C", 0.0, 0.3333, 0.36], ["H", 0.1667, 0.6667, 0.337], ["H", 0.3333, 0.0, 0.337], ["H", 0.1667, 0.1667, 0.337], ["H", 0.3333, 0.5, 0.337], ["H", 0.5, 0.8333, 0.337], ["H", 0.5, 0.3333, 0.337], ["H", 0.6667, 0.6667, 0.337], ["H", 0.8333, 0.0, 0.337], ["H", 0.6667, 0.1667, 0.337], ["H", 0.8333, 0.5, 0.337], ["H", 0.0, 0.8333, 0.337], ["H", 0.0, 0.3333, 0.337], ["Si", 0.0003, 0.4998, 0.9991], ["Si", 0.1625, 0.827, 0.9977], ["Si", 0.9985, 0.9997, 0.0003], ["Si", 0.1693, 0.3344, 0.9995], ["Si", 0.3332, 0.6679, 0.9998], ["Si", 0.3313, 0.1655, 0.9991], ["Si", 0.501, 0.5023, 0.0], ["Si", 0.6632, 0.833, 0.0008], ["Si", 0.5007, 0.0037, 1.0], ["Si", 0.6694, 0.3384, 0.9985], ["Si", 0.8331, 0.6706, 0.0012], ["Si", 0.8333, 0.1638, 0.9996], ["C", 0.1663, 0.6651, 0.0132], ["C", 0.3303, 0.9977, 0.0123], ["C", 0.1658, 0.1667, 0.0134], ["C", 0.3342, 0.5019, 0.0132], ["C", 0.4978, 0.835, 0.0136], ["C", 0.5005, 0.3337, 0.0123], ["C", 0.665, 0.6675, 0.0143], ["C", 0.8321, 0.9986, 0.0139], ["C", 0.6686, 0.1707, 0.0127], ["C", 0.8342, 0.502, 0.0131], ["C", 0.0016, 0.835, 0.0132], ["C", 0.0002, 0.3324, 0.0125], ["Si", 0.1667, 0.6666, 0.0539], ["Si", 0.3323, 0.9991, 0.0535], ["Si", 0.1664, 0.1666, 0.0541], ["Si", 0.3334, 0.5004, 0.0541], ["Si", 0.4992, 0.8335, 0.0543], ["Si", 0.5003, 0.3333, 0.0537], ["Si", 0.6662, 0.6667, 0.0546], ["Si", 0.8333, 0.9999, 0.0544], ["Si", 0.6671, 0.1678, 0.0538], ["Si", 0.8334, 0.5, 0.054], ["Si", 0.0009, 0.8339, 0.0541], ["Si", 0.0001, 0.3332, 0.0537], ["C", 0.1667, 0.5, 0.0677], ["C", 0.3333, 0.8333, 0.0677], ["C", 0.1667, 1.0, 0.0677], ["C", 0.3333, 0.3333, 0.0677], ["C", 0.5, 0.6667, 0.0677], ["C", 0.5, 0.1667, 0.0677], ["C", 0.6667, 0.5, 0.0677], ["C", 0.8333, 0.8333, 0.0677], ["C", 0.6667, 1.0, 0.0677], ["C", 0.8333, 0.3333, 0.0677], ["C", 0.0, 0.6667, 0.0677], ["C", 0.0, 0.1667, 0.0677], ["Si", 0.1667, 0.5, 0.1085], ["Si", 0.3333, 0.8333, 0.1085], ["Si", 0.1667, 1.0, 0.1085], ["Si", 0.3333, 0.3333, 0.1085], ["Si", 0.5, 0.6667, 0.1085], ["Si", 0.5, 0.1667, 0.1085], ["Si", 0.6667, 0.5, 0.1085], ["Si", 0.8333, 0.8333, 0.1085], ["Si", 0.6667, 1.0, 0.1085], ["Si", 0.8333, 0.3333, 0.1085], ["Si", 0.0, 0.6667, 0.1085], ["Si", 0.0, 0.1667, 0.1085], ["C", 0.1667, 0.6667, 0.1221], ["C", 0.3333, 0.0, 0.1221], ["C", 0.1667, 0.1667, 0.1221], ["C", 0.3333, 0.5, 0.1221], ["C", 0.5, 0.8333, 0.1221], ["C", 0.5, 0.3333, 0.1221], ["C", 0.6667, 0.6667, 0.1221], ["C", 0.8333, 0.0, 0.1221], ["C", 0.6667, 0.1667, 0.1221], ["C", 0.8333, 0.5, 0.1221], ["C", 0.0, 0.8333, 0.1221], ["C", 0.0, 0.3333, 0.1221], ["Si", 0.1667, 0.6667, 0.1628], ["Si", 0.3333, 0.0, 0.1628], ["Si", 0.1667, 0.1667, 0.1628], ["Si", 0.3333, 0.5, 0.1628], ["Si", 0.5, 0.8333, 0.1628], ["Si", 0.5, 0.3333, 0.1628], ["Si", 0.6667, 0.6667, 0.1628], ["Si", 0.8333, 0.0, 0.1628], ["Si", 0.6667, 0.1667, 0.1628], ["Si", 0.8333, 0.5, 0.1628], ["Si", 0.0, 0.8333, 0.1628], ["Si", 0.0, 0.3333, 0.1628], ["C", 1.0, 0.5, 0.1763], ["C", 0.1667, 0.8333, 0.1763], ["C", 0.0, 0.0, 0.1763], ["C", 0.1667, 0.3333, 0.1763], ["C", 0.3333, 0.6667, 0.1763], ["C", 0.3333, 0.1667, 0.1763], ["C", 0.5, 0.5, 0.1763], ["C", 0.6667, 0.8333, 0.1763], ["C", 0.5, 1.0, 0.1763], ["C", 0.6667, 0.3333, 0.1763], ["C", 0.8333, 0.6667, 0.1763], ["C", 0.8333, 0.1667, 0.1763], ["Si", 1.0, 0.5, 0.2171], ["Si", 0.1667, 0.8333, 0.2171], ["Si", 0.0, 0.0, 0.2171], ["Si", 0.1667, 0.3333, 0.2171], ["Si", 0.3333, 0.6667, 0.2171], ["Si", 0.3333, 0.1667, 0.2171], ["Si", 0.5, 0.5, 0.2171], ["Si", 0.6667, 0.8333, 0.2171], ["Si", 0.5, 1.0, 0.2171], ["Si", 0.6667, 0.3333, 0.2171], ["Si", 0.8333, 0.6667, 0.2171], ["Si", 0.8333, 0.1667, 0.2171], ["C", 0.1667, 0.6667, 0.2307], ["C", 0.3333, 0.0, 0.2307], ["C", 0.1667, 0.1667, 0.2307], ["C", 0.3333, 0.5, 0.2307], ["C", 0.5, 0.8333, 0.2307], ["C", 0.5, 0.3333, 0.2307], ["C", 0.6667, 0.6667, 0.2307], ["C", 0.8333, 0.0, 0.2307], ["C", 0.6667, 0.1667, 0.2307], ["C", 0.8333, 0.5, 0.2307], ["C", 0.0, 0.8333, 0.2307], ["C", 0.0, 0.3333, 0.2307], ["H", 0.1667, 0.6667, 0.2537], ["H", 0.3333, 0.0, 0.2537], ["H", 0.1667, 0.1667, 0.2537], ["H", 0.3333, 0.5, 0.2537], ["H", 0.5, 0.8333, 0.2537], ["H", 0.5, 0.3333, 0.2537], ["H", 0.6667, 0.6667, 0.2537], ["H", 0.8333, 0.0, 0.2537], ["H", 0.6667, 0.1667, 0.2537], ["H", 0.8333, 0.5, 0.2537], ["H", 0.0, 0.8333, 0.2537], ["H", 0.0, 0.3333, 0.2537], ["O", 0.7271, 0.6531, 0.8501], ["Zr", 0.855, 0.8317, 0.7016], ["O", 0.4576, 0.6934, 0.6771], ["Zr", 0.217, 0.4824, 0.827], ["O", 0.4353, 0.9586, 0.7897], ["O", 0.1101, 0.6338, 0.6814], ["O", 0.61, 0.8174, 0.8502], ["O", 0.7363, 0.6724, 0.7905], ["O", 0.4362, 0.5487, 0.8463], ["O", 0.7531, 0.7593, 0.9124], ["O", 0.0036, 0.5256, 0.6258], ["O", 0.1535, 0.5029, 0.9142], ["O", 0.4343, 0.1848, 0.7389], ["O", 0.4115, 0.9634, 0.86], ["Zr", 0.8877, 0.6265, 0.7721], ["O", 0.9909, 0.0014, 0.9642], ["O", 0.6557, 0.9863, 0.9185], ["Zr", 0.3317, 0.4826, 0.6555], ["O", 0.3532, 0.6763, 0.6271], ["Ta", 0.4878, 0.1496, 0.7759], ["O", 0.4014, 0.2208, 0.8595], ["O", 0.3461, 0.8683, 0.7331], ["O", 0.1669, 0.9994, 0.9077], ["O", 0.0632, 0.7047, 0.8725], ["O", 0.3535, 0.1687, 0.7973], ["Zr", 0.8739, 0.5848, 0.8536], ["Zr", 0.2996, 0.6954, 0.7059], ["O", 0.8499, 0.177, 0.7917], ["O", 0.8553, 0.2833, 0.9031], ["Zr", 0.0569, 0.252, 0.6976], ["O", 0.8217, 0.1754, 0.6252], ["O", 0.0198, 0.8316, 0.6758], ["Zr", 0.9477, 0.4691, 0.7126], ["O", 0.5062, 0.5093, 0.9642], ["O", 0.2169, 0.3205, 0.8017], ["O", 0.1502, 0.8288, 0.627], ["Zr", 0.7153, 0.2024, 0.934], ["O", 0.1756, 0.5178, 0.7842], ["O", 0.5304, 0.4885, 0.9087], ["Zr", 0.6121, 0.6871, 0.7548], ["O", 0.0951, 0.7647, 0.7754], ["O", 0.6412, 0.025, 0.6772], ["O", 0.5032, 0.9968, 0.6257], ["O", 0.6559, 0.2914, 0.7924], ["O", 0.4645, 0.5515, 0.791], ["O", 0.3138, 0.1481, 0.627], ["O", 0.9366, 0.2653, 0.7318], ["Zr", 0.3783, 0.2921, 0.7094], ["Ta", 0.6005, 0.6756, 0.8193], ["O", 0.8902, 0.5401, 0.8124], ["O", 0.8362, 0.6548, 0.6269], ["Ta", 0.5176, 0.8604, 0.6525], ["O", 0.3397, 0.6699, 0.9634], ["O", 0.2228, 0.2551, 0.6731], ["O", 0.7378, 0.3778, 0.8572], ["O", 0.9741, 0.0428, 0.6892], ["O", 0.5086, 0.0114, 0.9646], ["O", 0.2011, 0.2718, 0.7319], ["Zr", 0.3436, 0.4943, 0.9349], ["O", 0.274, 0.8139, 0.9127], ["Zr", 0.1566, 0.0464, 0.6575], ["O", 0.1468, 0.799, 0.963], ["Zr", 0.2094, 0.912, 0.875], ["Zr", 0.2438, 0.1871, 0.833], ["O", 0.8322, 0.4644, 0.7451], ["Zr", 0.4678, 0.0495, 0.7056], ["O", 0.9174, 0.315, 0.6796], ["O", 0.009, 0.007, 0.6263], ["O", 0.8704, 0.5633, 0.9138], ["O", 0.184, 0.3645, 0.6254], ["O", 0.6807, 0.3524, 0.962], ["O", 0.303, 0.0825, 0.692], ["Zr", 0.8222, 0.3057, 0.8189], ["Zr", 0.8088, 0.9433, 0.9349], ["O", 0.6123, 0.8293, 0.7945], ["Zr", 0.4462, 0.8521, 0.9342], ["Zr", 0.507, 0.9063, 0.828], ["Zr", 0.7024, 0.542, 0.936], ["O", 0.5936, 0.2519, 0.6851], ["O", 0.8412, 0.5232, 0.6765], ["Zr", 0.7844, 0.0941, 0.7531], ["O", 0.3961, 0.66, 0.7463], ["O", 0.368, 0.8724, 0.6772], ["Zr", 0.5823, 0.6613, 0.8835], ["O", 0.5442, 0.1673, 0.9106], ["O", 0.8264, 0.1486, 0.9643], ["O", 0.7162, 0.7038, 0.6752], ["O", 0.811, 0.7035, 0.737], ["O", 0.0005, 0.5011, 0.9639], ["O", 0.3198, 0.7147, 0.8196], ["O", 0.9752, 0.1138, 0.9133], ["Zr", 0.0533, 0.3109, 0.8921], ["O", 0.0137, 0.4167, 0.8438], ["O", 0.1294, 0.982, 0.8434], ["Zr", 0.1668, 0.1341, 0.9353], ["Zr", 0.733, 0.2294, 0.6573], ["O", 0.6717, 0.3443, 0.6272], ["Zr", 0.2657, 0.7392, 0.7725], ["Zr", 0.5601, 0.1879, 0.869], ["O", 0.5064, 0.5072, 0.626], ["Zr", 0.6612, 0.5104, 0.6569], ["O", 0.4805, 0.4461, 0.6793], ["O", 0.4823, 0.4746, 0.7393], ["O", 0.4517, 0.6871, 0.911], ["O", 0.6138, 0.1028, 0.7434], ["O", 0.7354, 0.896, 0.7344], ["O", 0.6566, 0.835, 0.9657], ["Ta", 0.0132, 0.6711, 0.6525], ["O", 0.2141, 0.4716, 0.6918], ["O", 0.1599, 0.2973, 0.8561], ["O", 0.824, 0.6766, 0.9663], ["O", 0.2433, 0.3164, 0.911], ["Zr", 0.2895, 0.433, 0.7634], ["O", 0.1263, 0.5951, 0.7348], ["O", 0.6655, 0.1218, 0.8384], ["Zr", 0.0767, 0.6384, 0.9302], ["O", 0.1886, 0.3391, 0.9643], ["O", 0.3188, 0.1615, 0.9642], ["O", 0.651, 0.8447, 0.6265]]}, "structure_after_r2scan": {"lattice_angstrom": [[9.228, 5.328, 0.0], [-9.228, 5.328, 0.0], [0.0, 0.0, 46.393]], "sites_fractional": [["Si", 0.0014, 0.502, 0.5904], ["Si", 0.1663, 0.8337, 0.5909], ["Si", 0.0015, 0.003, 0.5917], ["Si", 0.169, 0.3374, 0.5908], ["Si", 0.3371, 0.6685, 0.5911], ["Si", 0.3303, 0.1643, 0.5919], ["Si", 0.5016, 0.5015, 0.5902], ["Si", 0.6672, 0.8368, 0.5911], ["Si", 0.4994, 0.9998, 0.59], ["Si", 0.6672, 0.3345, 0.5911], ["Si", 0.8355, 0.6668, 0.5911], ["Si", 0.8324, 0.1684, 0.5909], ["C", 0.1694, 0.6684, 0.5778], ["C", 0.3324, 0.9995, 0.5776], ["C", 0.1671, 0.169, 0.5775], ["C", 0.3362, 0.5028, 0.577], ["C", 0.5008, 0.8343, 0.5767], ["C", 0.4993, 0.3326, 0.5782], ["C", 0.6694, 0.6694, 0.5782], ["C", 0.8344, 0.0019, 0.578], ["C", 0.6655, 0.168, 0.5773], ["C", 0.8336, 0.5003, 0.5772], ["C", 0.0002, 0.8343, 0.5778], ["C", 0.0005, 0.3349, 0.5777], ["Si", 0.1675, 0.6671, 0.5367], ["Si", 0.3328, 0.9997, 0.5367], ["Si", 0.1667, 0.1671, 0.5369], ["Si", 0.3339, 0.5005, 0.5364], ["Si", 0.5, 0.8332, 0.5364], ["Si", 0.4994, 0.3326, 0.5369], ["Si", 0.6674, 0.6674, 0.5368], ["Si", 0.8336, 0.0003, 0.5369], ["Si", 0.6663, 0.167, 0.5366], ["Si", 0.8332, 0.4998, 0.5365], ["Si", 0.9998, 0.8334, 0.5368], ["Si", 1.0, 0.3334, 0.5367], ["C", 0.1667, 0.5, 0.523], ["C", 0.3333, 0.8333, 0.523], ["C", 0.1667, 1.0, 0.523], ["C", 0.3333, 0.3333, 0.523], ["C", 0.5, 0.6667, 0.523], ["C", 0.5, 0.1667, 0.523], ["C", 0.6667, 0.5, 0.523], ["C", 0.8333, 0.8333, 0.523], ["C", 0.6667, 1.0, 0.523], ["C", 0.8333, 0.3333, 0.523], ["C", 0.0, 0.6667, 0.523], ["C", 0.0, 0.1667, 0.523], ["Si", 0.1667, 0.5, 0.4822], ["Si", 0.3333, 0.8333, 0.4822], ["Si", 0.1667, 1.0, 0.4822], ["Si", 0.3333, 0.3333, 0.4822], ["Si", 0.5, 0.6667, 0.4822], ["Si", 0.5, 0.1667, 0.4822], ["Si", 0.6667, 0.5, 0.4822], ["Si", 0.8333, 0.8333, 0.4822], ["Si", 0.6667, 1.0, 0.4822], ["Si", 0.8333, 0.3333, 0.4822], ["Si", 0.0, 0.6667, 0.4822], ["Si", 0.0, 0.1667, 0.4822], ["C", 0.1667, 0.6667, 0.4686], ["C", 0.3333, 0.0, 0.4686], ["C", 0.1667, 0.1667, 0.4686], ["C", 0.3333, 0.5, 0.4686], ["C", 0.5, 0.8333, 0.4686], ["C", 0.5, 0.3333, 0.4686], ["C", 0.6667, 0.6667, 0.4686], ["C", 0.8333, 0.0, 0.4686], ["C", 0.6667, 0.1667, 0.4686], ["C", 0.8333, 0.5, 0.4686], ["C", 0.0, 0.8333, 0.4686], ["C", 0.0, 0.3333, 0.4686], ["Si", 0.1667, 0.6667, 0.4279], ["Si", 0.3333, 0.0, 0.4279], ["Si", 0.1667, 0.1667, 0.4279], ["Si", 0.3333, 0.5, 0.4279], ["Si", 0.5, 0.8333, 0.4279], ["Si", 0.5, 0.3333, 0.4279], ["Si", 0.6667, 0.6667, 0.4279], ["Si", 0.8333, 0.0, 0.4279], ["Si", 0.6667, 0.1667, 0.4279], ["Si", 0.8333, 0.5, 0.4279], ["Si", 0.0, 0.8333, 0.4279], ["Si", 0.0, 0.3333, 0.4279], ["C", 1.0, 0.5, 0.4144], ["C", 0.1667, 0.8333, 0.4144], ["C", 0.0, 0.0, 0.4144], ["C", 0.1667, 0.3333, 0.4144], ["C", 0.3333, 0.6667, 0.4144], ["C", 0.3333, 0.1667, 0.4144], ["C", 0.5, 0.5, 0.4144], ["C", 0.6667, 0.8333, 0.4144], ["C", 0.5, 1.0, 0.4144], ["C", 0.6667, 0.3333, 0.4144], ["C", 0.8333, 0.6667, 0.4144], ["C", 0.8333, 0.1667, 0.4144], ["Si", 1.0, 0.5, 0.3736], ["Si", 0.1667, 0.8333, 0.3736], ["Si", 0.0, 0.0, 0.3736], ["Si", 0.1667, 0.3333, 0.3736], ["Si", 0.3333, 0.6667, 0.3736], ["Si", 0.3333, 0.1667, 0.3736], ["Si", 0.5, 0.5, 0.3736], ["Si", 0.6667, 0.8333, 0.3736], ["Si", 0.5, 1.0, 0.3736], ["Si", 0.6667, 0.3333, 0.3736], ["Si", 0.8333, 0.6667, 0.3736], ["Si", 0.8333, 0.1667, 0.3736], ["C", 0.1667, 0.6667, 0.36], ["C", 0.3333, 0.0, 0.36], ["C", 0.1667, 0.1667, 0.36], ["C", 0.3333, 0.5, 0.36], ["C", 0.5, 0.8333, 0.36], ["C", 0.5, 0.3333, 0.36], ["C", 0.6667, 0.6667, 0.36], ["C", 0.8333, 0.0, 0.36], ["C", 0.6667, 0.1667, 0.36], ["C", 0.8333, 0.5, 0.36], ["C", 0.0, 0.8333, 0.36], ["C", 0.0, 0.3333, 0.36], ["H", 0.1667, 0.6667, 0.337], ["H", 0.3333, 0.0, 0.337], ["H", 0.1667, 0.1667, 0.337], ["H", 0.3333, 0.5, 0.337], ["H", 0.5, 0.8333, 0.337], ["H", 0.5, 0.3333, 0.337], ["H", 0.6667, 0.6667, 0.337], ["H", 0.8333, 0.0, 0.337], ["H", 0.6667, 0.1667, 0.337], ["H", 0.8333, 0.5, 0.337], ["H", 0.0, 0.8333, 0.337], ["H", 0.0, 0.3333, 0.337], ["Si", 0.9989, 0.4976, 0.9991], ["Si", 0.1608, 0.8241, 0.9977], ["Si", 0.9978, 0.9977, 0.0004], ["Si", 0.1682, 0.3321, 0.9996], ["Si", 0.3321, 0.6654, 0.0001], ["Si", 0.3304, 0.1632, 0.9993], ["Si", 0.4995, 0.4998, 0.0003], ["Si", 0.6622, 0.8311, 0.0008], ["Si", 0.4996, 0.0018, 0.0001], ["Si", 0.6682, 0.3358, 0.9992], ["Si", 0.8319, 0.6683, 0.001], ["Si", 0.8328, 0.1621, 0.9997], ["C", 0.1652, 0.6629, 0.0131], ["C", 0.3294, 0.9957, 0.0122], ["C", 0.165, 0.1648, 0.0134], ["C", 0.3332, 0.4998, 0.0134], ["C", 0.4972, 0.8333, 0.0136], ["C", 0.4992, 0.3316, 0.0125], ["C", 0.6643, 0.6658, 0.0141], ["C", 0.8314, 0.9969, 0.0138], ["C", 0.6678, 0.1685, 0.0128], ["C", 0.8336, 0.5005, 0.0132], ["C", 0.0004, 0.8329, 0.0131], ["C", 0.9995, 0.3308, 0.0125], ["Si", 0.1664, 0.6661, 0.0539], ["Si", 0.3319, 0.9985, 0.0535], ["Si", 0.1661, 0.1662, 0.0541], ["Si", 0.3332, 0.5001, 0.0542], ["Si", 0.4991, 0.8331, 0.0543], ["Si", 0.5, 0.3329, 0.0538], ["Si", 0.666, 0.6664, 0.0545], ["Si", 0.8331, 0.9994, 0.0544], ["Si", 0.667, 0.1674, 0.0539], ["Si", 0.8334, 0.4999, 0.054], ["Si", 0.0006, 0.8335, 0.054], ["Si", 1.0, 0.3329, 0.0537], ["C", 0.1667, 0.5, 0.0677], ["C", 0.3333, 0.8333, 0.0677], ["C", 0.1667, 1.0, 0.0677], ["C", 0.3333, 0.3333, 0.0677], ["C", 0.5, 0.6667, 0.0677], ["C", 0.5, 0.1667, 0.0677], ["C", 0.6667, 0.5, 0.0677], ["C", 0.8333, 0.8333, 0.0677], ["C", 0.6667, 1.0, 0.0677], ["C", 0.8333, 0.3333, 0.0677], ["C", 0.0, 0.6667, 0.0677], ["C", 0.0, 0.1667, 0.0677], ["Si", 0.1667, 0.5, 0.1085], ["Si", 0.3333, 0.8333, 0.1085], ["Si", 0.1667, 1.0, 0.1085], ["Si", 0.3333, 0.3333, 0.1085], ["Si", 0.5, 0.6667, 0.1085], ["Si", 0.5, 0.1667, 0.1085], ["Si", 0.6667, 0.5, 0.1085], ["Si", 0.8333, 0.8333, 0.1085], ["Si", 0.6667, 1.0, 0.1085], ["Si", 0.8333, 0.3333, 0.1085], ["Si", 0.0, 0.6667, 0.1085], ["Si", 0.0, 0.1667, 0.1085], ["C", 0.1667, 0.6667, 0.1221], ["C", 0.3333, 0.0, 0.1221], ["C", 0.1667, 0.1667, 0.1221], ["C", 0.3333, 0.5, 0.1221], ["C", 0.5, 0.8333, 0.1221], ["C", 0.5, 0.3333, 0.1221], ["C", 0.6667, 0.6667, 0.1221], ["C", 0.8333, 0.0, 0.1221], ["C", 0.6667, 0.1667, 0.1221], ["C", 0.8333, 0.5, 0.1221], ["C", 0.0, 0.8333, 0.1221], ["C", 0.0, 0.3333, 0.1221], ["Si", 0.1667, 0.6667, 0.1628], ["Si", 0.3333, 0.0, 0.1628], ["Si", 0.1667, 0.1667, 0.1628], ["Si", 0.3333, 0.5, 0.1628], ["Si", 0.5, 0.8333, 0.1628], ["Si", 0.5, 0.3333, 0.1628], ["Si", 0.6667, 0.6667, 0.1628], ["Si", 0.8333, 0.0, 0.1628], ["Si", 0.6667, 0.1667, 0.1628], ["Si", 0.8333, 0.5, 0.1628], ["Si", 0.0, 0.8333, 0.1628], ["Si", 0.0, 0.3333, 0.1628], ["C", 1.0, 0.5, 0.1763], ["C", 0.1667, 0.8333, 0.1763], ["C", 0.0, 0.0, 0.1763], ["C", 0.1667, 0.3333, 0.1763], ["C", 0.3333, 0.6667, 0.1763], ["C", 0.3333, 0.1667, 0.1763], ["C", 0.5, 0.5, 0.1763], ["C", 0.6667, 0.8333, 0.1763], ["C", 0.5, 1.0, 0.1763], ["C", 0.6667, 0.3333, 0.1763], ["C", 0.8333, 0.6667, 0.1763], ["C", 0.8333, 0.1667, 0.1763], ["Si", 1.0, 0.5, 0.2171], ["Si", 0.1667, 0.8333, 0.2171], ["Si", 0.0, 0.0, 0.2171], ["Si", 0.1667, 0.3333, 0.2171], ["Si", 0.3333, 0.6667, 0.2171], ["Si", 0.3333, 0.1667, 0.2171], ["Si", 0.5, 0.5, 0.2171], ["Si", 0.6667, 0.8333, 0.2171], ["Si", 0.5, 1.0, 0.2171], ["Si", 0.6667, 0.3333, 0.2171], ["Si", 0.8333, 0.6667, 0.2171], ["Si", 0.8333, 0.1667, 0.2171], ["C", 0.1667, 0.6667, 0.2307], ["C", 0.3333, 0.0, 0.2307], ["C", 0.1667, 0.1667, 0.2307], ["C", 0.3333, 0.5, 0.2307], ["C", 0.5, 0.8333, 0.2307], ["C", 0.5, 0.3333, 0.2307], ["C", 0.6667, 0.6667, 0.2307], ["C", 0.8333, 0.0, 0.2307], ["C", 0.6667, 0.1667, 0.2307], ["C", 0.8333, 0.5, 0.2307], ["C", 0.0, 0.8333, 0.2307], ["C", 0.0, 0.3333, 0.2307], ["H", 0.1667, 0.6667, 0.2537], ["H", 0.3333, 0.0, 0.2537], ["H", 0.1667, 0.1667, 0.2537], ["H", 0.3333, 0.5, 0.2537], ["H", 0.5, 0.8333, 0.2537], ["H", 0.5, 0.3333, 0.2537], ["H", 0.6667, 0.6667, 0.2537], ["H", 0.8333, 0.0, 0.2537], ["H", 0.6667, 0.1667, 0.2537], ["H", 0.8333, 0.5, 0.2537], ["H", 0.0, 0.8333, 0.2537], ["H", 0.0, 0.3333, 0.2537], ["O", 0.7276, 0.6402, 0.8511], ["Zr", 0.8637, 0.8265, 0.7027], ["O", 0.4612, 0.6893, 0.6766], ["Zr", 0.2235, 0.4708, 0.8269], ["O", 0.4432, 0.9475, 0.7894], ["O", 0.1107, 0.6292, 0.6821], ["O", 0.6124, 0.8067, 0.8503], ["O", 0.7409, 0.6614, 0.7912], ["O", 0.4386, 0.5387, 0.8464], ["O", 0.7541, 0.7579, 0.9126], ["O", 0.0057, 0.5213, 0.6258], ["O", 0.1512, 0.496, 0.9142], ["O", 0.4363, 0.1735, 0.7389], ["O", 0.4157, 0.9519, 0.8608], ["Zr", 0.894, 0.6179, 0.7732], ["O", 0.991, 0.9986, 0.9642], ["O", 0.6572, 0.9862, 0.9189], ["Zr", 0.3343, 0.4787, 0.6548], ["O", 0.3536, 0.673, 0.6271], ["Ta", 0.4926, 0.1382, 0.7755], ["O", 0.4097, 0.214, 0.8581], ["O", 0.3534, 0.8602, 0.7334], ["O", 0.1735, 0.9977, 0.9076], ["O", 0.0599, 0.6925, 0.8765], ["O", 0.3561, 0.1522, 0.797], ["Zr", 0.8742, 0.5729, 0.8555], ["Zr", 0.3034, 0.6881, 0.7058], ["O", 0.8539, 0.168, 0.7918], ["O", 0.858, 0.275, 0.9029], ["Zr", 0.0636, 0.2457, 0.6975], ["O", 0.821, 0.1748, 0.6256], ["O", 0.0226, 0.8249, 0.6759], ["Zr", 0.9542, 0.462, 0.713], ["O", 0.5033, 0.5049, 0.9644], ["O", 0.2242, 0.31, 0.8013], ["O", 0.1514, 0.825, 0.6271], ["Zr", 0.72, 0.2046, 0.9345], ["O", 0.1828, 0.5076, 0.7843], ["O", 0.5292, 0.4842, 0.909], ["Zr", 0.6182, 0.6775, 0.7552], ["O", 0.1028, 0.7546, 0.7765], ["O", 0.6403, 0.0238, 0.6767], ["O", 0.4994, 0.9901, 0.6255], ["O", 0.659, 0.2813, 0.7924], ["O", 0.4709, 0.5397, 0.791], ["O", 0.3165, 0.146, 0.6268], ["O", 0.9481, 0.2615, 0.7325], ["Zr", 0.3879, 0.2846, 0.7082], ["Ta", 0.6034, 0.6632, 0.8199], ["O", 0.8956, 0.5318, 0.8139], ["O", 0.8386, 0.6534, 0.6272], ["Ta", 0.518, 0.857, 0.6521], ["O", 0.3387, 0.6659, 0.9637], ["O", 0.2287, 0.2499, 0.6727], ["O", 0.7414, 0.365, 0.8571], ["O", 0.9803, 0.0364, 0.6899], ["O", 0.5086, 0.0089, 0.9647], ["O", 0.2111, 0.2663, 0.7311], ["Zr", 0.3406, 0.4898, 0.9353], ["O", 0.2767, 0.8085, 0.9138], ["Zr", 0.1603, 0.0405, 0.6569], ["O", 0.1426, 0.7934, 0.963], ["Zr", 0.2128, 0.8999, 0.8765], ["Zr", 0.2462, 0.1728, 0.8328], ["O", 0.8407, 0.4572, 0.746], ["Zr", 0.4705, 0.0413, 0.7055], ["O", 0.9176, 0.3049, 0.6807], ["O", 0.0111, 0.0052, 0.6266], ["O", 0.8592, 0.5447, 0.9143], ["O", 0.1842, 0.3603, 0.6255], ["O", 0.6786, 0.3483, 0.9627], ["O", 0.3047, 0.0735, 0.6919], ["Zr", 0.8254, 0.2961, 0.8193], ["Zr", 0.81, 0.9418, 0.9352], ["O", 0.6159, 0.8165, 0.7952], ["Zr", 0.4504, 0.8484, 0.9352], ["Zr", 0.5108, 0.8965, 0.8281], ["Zr", 0.6963, 0.5314, 0.937], ["O", 0.5914, 0.2487, 0.6858], ["O", 0.8415, 0.5104, 0.6756], ["Zr", 0.7925, 0.0887, 0.7529], ["O", 0.4024, 0.6498, 0.7463], ["O", 0.3678, 0.8643, 0.6774], ["Zr", 0.5855, 0.6581, 0.8845], ["O", 0.5501, 0.1721, 0.9109], ["O", 0.8267, 0.1464, 0.9643], ["O", 0.7208, 0.6978, 0.6771], ["O", 0.8211, 0.6982, 0.7383], ["O", 0.9962, 0.495, 0.9638], ["O", 0.3241, 0.7045, 0.8199], ["O", 0.9768, 0.107, 0.9129], ["Zr", 0.0553, 0.3042, 0.8913], ["O", 0.0188, 0.4026, 0.8443], ["O", 0.1355, 0.9677, 0.844], ["Zr", 0.1685, 0.1295, 0.9354], ["Zr", 0.7367, 0.2322, 0.6576], ["O", 0.6717, 0.3426, 0.6273], ["Zr", 0.2722, 0.7286, 0.7726], ["Zr", 0.5633, 0.1769, 0.8692], ["O", 0.5084, 0.5052, 0.626], ["Zr", 0.6637, 0.5085, 0.6566], ["O", 0.4834, 0.4435, 0.6789], ["O", 0.4914, 0.4662, 0.7394], ["O", 0.4514, 0.6825, 0.9112], ["O", 0.6213, 0.0963, 0.7428], ["O", 0.7422, 0.8886, 0.7356], ["O", 0.654, 0.8326, 0.9655], ["Ta", 0.0153, 0.6655, 0.6524], ["O", 0.2161, 0.4662, 0.6912], ["O", 0.166, 0.2851, 0.8558], ["O", 0.8216, 0.6722, 0.966], ["O", 0.2435, 0.3121, 0.9112], ["Zr", 0.2968, 0.4232, 0.763], ["O", 0.1338, 0.5881, 0.7352], ["O", 0.6691, 0.1102, 0.8385], ["Zr", 0.0741, 0.6319, 0.9302], ["O", 0.1873, 0.3353, 0.9644], ["O", 0.3189, 0.1589, 0.9643], ["O", 0.6526, 0.8419, 0.6266]]}, "definitions": "The barrier for holes is the channel's valence edge less the insulator's, and that for electrons is the insulator's conduction edge less the channel's. By our own rule, the glass's valence edge passes over one filled level for every 20 anions, which in oxides usually puts it 0.2 to 0.7 eV under the highest, and with nitrogen can put it further. Its conduction edge passes over up to as many empty levels that are spread over fewer than ten atoms.", "run_times": ["r²SCAN and HSE06 on the channel's crystal (8 atoms): 8 s on 16 vCPUs (Intel Xeon).", "melt, quench and vibrations of the glass with PET-MAD, 6 runs (107 atoms): 2,308 to 2,404 s each on 4 vCPUs (AMD EPYC).", "r²SCAN relaxation of the glass in the DFT code, 6 runs (107 atoms): 113 to 614 s each on 16 vCPUs (AMD EPYC, Intel Xeon).", "levels of the glass in the DFT code, once with HSE06 and twice with dielectric-dependent PBE0, 6 runs (107 atoms): 336 to 632 s each on 16 vCPUs (AMD EPYC, Intel Xeon).", "melt and quench of the insulator on the channel with PET-MAD, 10 runs (287 atoms): 850 to 3,251 s each on 16 vCPUs (AMD EPYC, Intel Xeon).", "r²SCAN relaxation of the stack in the DFT code, 10 runs (383 atoms): 205 to 631 s each on 16 vCPUs (AMD EPYC, Intel Xeon)."]}